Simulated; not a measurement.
{"formula": "Cu2Au6In", "space_group": "C2/m", "property": "electric field gradients and quadrupole couplings", "method": {"name": "r²SCAN", "program": "dft", "known_error": "These runs use's own PAW data, which differ from the ground state's."}, "notes": ["The gradients are for atoms at rest. Vzz is the tensor's principal value of largest size. A coupling is the size of eQVzz/h, for the isotope's tabulated quadrupole moment Q (Stone, IAEA, INDC(NDS)-0833, 2021). A site's number counts its element's sites in the structure's order.", "Spin–orbit coupling is left out, which can move the gradients at and beside Au and In. In our tests it moved some heavy elements' by next to nothing, and Bi's in Bi₂Se₃ by over half."], "caution": "Some of these results are doubtful; see the notes after them.", "structure": {"cell": {"a": 9.077, "b": 3.953, "c": 8.728, "beta": 106.28}, "sites": [["Cu", "4i", 0.3199, 0, 0.7593], ["Au", "4i", 0.0056, 0, 0.3227], ["Au", "4i", 0.3275, 0, 0.1128], ["Au", "4i", 0.3354, 0, 0.4457], ["In", "2a", 0, 0, 0]], "relaxed_in": "r²SCAN", "starting_structure": "a calculated one from the Alexandria database"}, "values": {"sites": {"Cu": {"Vzz_1e21_V_per_m2": 0.99, "asymmetry": 0.55, "isotope": "63Cu", "quadrupole_coupling_size_MHz": 5.29, "highest_NQR_line_MHz": 2.77}, "Au1": {"Vzz_1e21_V_per_m2": 7.04, "asymmetry": 0.1, "Vzz_axis": "at 58° to its shortest bond (to Cu)", "isotope": "197Au", "quadrupole_coupling_size_MHz": 93.2, "highest_NQR_line_MHz": 46.7}, "Au2": {"Vzz_1e21_V_per_m2": 9.63, "asymmetry": 0.63, "Vzz_axis": "at 48° to its shortest bond (to Cu)", "isotope": "197Au", "quadrupole_coupling_size_MHz": 127, "highest_NQR_line_MHz": 67.8}, "Au3": {"Vzz_1e21_V_per_m2": -2.02, "asymmetry": 0.85, "Vzz_axis": "at 76° to its shortest bond (to Cu)", "isotope": "197Au", "quadrupole_coupling_size_MHz": 26.7, "highest_NQR_line_MHz": 14.9}, "In": {"Vzz_1e21_V_per_m2": 4.55, "asymmetry": 0.99, "isotope": "115In", "quadrupole_coupling_size_MHz": 84.8, "highest_NQR_line_MHz": 12.9}}}, "ground_state": {"method": "r²SCAN", "program": "dft", "energy_above_hull_meV_per_atom": 33, "magnetic_order": "none"}, "notes_on_the_results": {"notes": ["At Au3, a coarser mesh of k-points changes the gradient by 11%.", "By Löwdin's projections in the DFT code, Au1's d orbitals hold 9.75 electrons, and dxy + dx²−y² − (dxz + dyz)/2 − dz² is +0.02, with z along the axis of Vzz; Au2's d orbitals hold 9.72 electrons, and dxy + dx²−y² − (dxz + dyz)/2 − dz² is +0.02, with z along the axis of Vzz; Au3's d orbitals hold 9.77 electrons, and dxy + dx²−y² − (dxz + dyz)/2 − dz² is 0.00, with z along the axis of Vzz. These counts move charge from anions to cations, so they compare only between sites with like neighbours, and to about 0.03 electron. A positive imbalance makes Vzz more positive, but uneven p orbitals, which aren't counted, often outweigh it.", "The gradient at Au1, Au2 and Au3 is less sure than the known error says. Those of linear gold(I) were 11 to 38% too small, and those of square-planar gold(III) up to 1.9 mm/s off, most of all where the measured one is near zero.", "At Cu and In, a coarser mesh of k-points may change the gradient by up to a quarter, or by 0.04 × 10²¹ V/m² where it is small.", "Where the asymmetry is near 1, Vzz's sign and axis say little."]}, "run_times": {"this_property": ["r²SCAN single point with electric field gradients (9 atoms, 2,880 k-points): 35 s on 16 vCPUs (Intel Xeon).", "r²SCAN single point with electric field gradients on a coarser k-mesh as a check (9 atoms, 1,296 k-points): 77 s on 4 vCPUs (Intel Xeon).", "r²SCAN single point (9 atoms, 640 k-points): 23 s on 16 vCPUs (Intel Xeon).", "Together these used 21 vCPU-minutes."]}}